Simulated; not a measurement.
{"material": "amorphous Ge₁₈Sb₁₇Se₆₅", "family": "infrared chalcogenide glasses", "design": {"base": "Se", "second": "Ge", "second_percent": 18, "third": "Sb", "third_percent": 17, "fourth": null, "fourth_percent": 0}, "nominal_atomic_percent": {"Ge": 18.0, "Sb": 17.0, "Se": 65.0}, "method": "One cell of this glass, which learned potentials quenched from the melt and DFT then relaxed. One cell's values scatter about the glass's. The melts were cooled under a load, which was chosen to bring six trial glasses near their measured densities. So fast a quench leaves more disorder than a real glass has, and the composition may really crystallise or unmix. VASP then calculated the cells in r²SCAN+rVV10 at one k-point, without spin. A cell counts as relaxed if no force is over 0.15 eV/Å. A learned potential proposes how the ions follow a strain or a field, and directions in which it slides are pinned. That can leave one cell's modulus a fifth too high. The moduli are Voigt's averages, an upper bound. Neighbours are counted within 0.4 Å of the sum of their covalent radii but not across four-membered rings, and their means are over the atoms. The mean bond length averages each kind of bond's median. The formation energy is from the elements' crystals and molecules, whose runs had their own cutoff and k-meshes, with no correction. The electrons' responses are plain r²SCAN's. The spectrum is of independent electrons on a finer mesh, with the empty bands raised by HSE06's shift. Tauc's line is fitted where α is 100,000 to 400,000 per cm. The index is at 1550 nm, from that spectrum alone. The index leaves out the defects' absorption, below the Tauc gap or under 0.25 eV in r²SCAN. A nearly gapless cell's index can be a fifth from the others'.", "check_against_measurements": {"summary": "Against measurements on chalcogenide films and glasses, this method's mean error, and its root-mean-square error in a change, were: density 3% low and 4% (32 cases, and 1 with no value); Young's modulus 14% low and 20% (32 cases); index 7% high and 11% (18 cases); dielectric constant κ 4% high and 24% (8 cases, and 2 with no value); Tauc gap 22% low and 29% (27 cases). Over amorphous materials of all sorts, they were 1% high and 2% for 50 bond lengths, and 1% high and 13% for 53 coordination numbers. Between like materials the Tauc gap did no better than predicting no change. There were too few cases to judge dielectric constant κ. No formation energy or thermal conductivity was compared.", "properties": {"density": {"bar": "met", "least_change_taken_as_resolved": "10%"}, "Young's modulus": {"bar": "missed, with an error in a change of 20%, against a bar of 13% and 44% for predicting no change", "least_change_taken_as_resolved": "22%"}, "refractive index": {"bar": "missed, with an error in a change of 11%, against a bar of 3.5% and 22% for predicting no change", "least_change_taken_as_resolved": "13%"}, "mean bond length": {"bar": "missed, with an error in a change of 2.7% among films, against a bar of 2% and 22% for predicting no change", "least_change_taken_as_resolved": "4%"}, "mean coordination number": {"bar": "missed, with an error in a change of 13% (15% among films), against a bar of 10% and 69% for predicting no change", "least_change_taken_as_resolved": "17%"}}, "failed": {"Tauc gap, between like materials": "an error in a change of 29%, against a bar of 9% and 24% for predicting no change"}}, "atoms_in_the_cell": {"Ge": 18, "Sb": 16, "Se": 64}, "density_g_per_cm3": 4.709, "youngs_modulus_gpa": 19.832, "mean_coordination": 2.571, "mean_bond_length_angstrom": 2.481, "formation_energy_ev_per_atom": -0.185, "bulk_modulus_gpa": 14.866, "shear_modulus_gpa": 7.761, "failures": [], "structure_from_the_learned_potential": {"cubic_cell_side_angstrom": 14.283, "positions_angstrom": {"Ge": [[4.316, 4.506, 5.667], [13.629, 4.351, 5.862], [13.459, 12.275, 4.459], [12.843, 2.262, 8.711], [12.156, 3.395, 2.695], [13.93, 9.352, 10.477], [8.95, 0.515, 13.029], [3.255, 11.689, 8.243], [1.634, 7.068, 12.168], [5.589, 3.302, 8.916], [11.656, 6.883, 3.788], [2.701, 1.623, 0.214], [2.069, 2.569, 7.595], [13.04, 5.738, 10.631], [8.317, 13.854, 4.808], [4.474, 7.91, 4.382], [7.037, 2.202, 5.344], [1.87, 13.034, 2.432]], "Sb": [[3.611, 11.69, 13.902], [7.872, 7.509, 3.392], [0.408, 8.827, 3.17], [12.311, 1.978, 13.949], [5.718, 8.539, 0.692], [9.102, 2.489, 10.118], [9.688, 8.874, 10.913], [1.668, 0.172, 11.132], [6.244, 2.608, 14.054], [10.844, 6.661, 7.885], [3.494, 4.334, 12.404], [10.295, 11.481, 5.811], [6.268, 11.38, 10.876], [12.035, 12.656, 11.314], [5.479, 11.18, 5.773], [7.676, 6.294, 13.582]], "Se": [[11.294, 0.672, 9.435], [11.709, 3.486, 7.012], [1.052, 4.709, 7.488], [10.513, 9.168, 8.468], [11.212, 1.353, 1.941], [7.026, 1.822, 7.737], [10.53, 4.792, 3.737], [10.697, 5.737, 10.378], [10.046, 8.276, 4.8], [10.719, 13.284, 13.549], [12.66, 7.815, 1.834], [4.125, 12.912, 1.913], [4.868, 5.249, 7.83], [0.432, 11.105, 1.518], [3.383, 10.0, 4.556], [14.219, 13.173, 12.664], [13.667, 6.51, 12.754], [13.868, 11.164, 8.925], [7.578, 7.958, 8.959], [6.194, 11.533, 13.549], [8.889, 11.329, 10.653], [3.124, 12.324, 10.517], [3.282, 2.363, 5.555], [4.989, 10.058, 8.077], [5.834, 8.946, 11.732], [9.317, 1.734, 4.891], [12.107, 13.399, 5.993], [13.734, 3.445, 10.588], [8.312, 6.011, 7.83], [13.897, 7.359, 9.079], [12.176, 9.868, 12.037], [1.731, 9.364, 11.626], [6.485, 8.016, 5.608], [3.505, 2.194, 9.485], [12.803, 4.336, 0.653], [5.52, 7.338, 10.046], [7.64, 4.393, 1.046], [12.768, 12.298, 2.152], [7.579, 0.513, 0.663], [14.147, 3.01, 4.009], [4.312, 2.701, 1.555], [7.201, 9.826, 2.366], [1.389, 13.084, 4.723], [13.462, 6.707, 5.368], [8.383, 12.852, 6.964], [9.498, 7.571, 0.27], [4.145, 13.269, 6.734], [1.356, 3.027, 13.148], [13.326, 9.97, 5.05], [1.308, 10.538, 7.46], [0.361, 0.935, 7.757], [5.012, 6.695, 2.404], [3.272, 9.414, 0.852], [9.881, 2.749, 12.752], [6.313, 4.232, 4.384], [2.883, 6.328, 5.158], [3.753, 0.336, 12.798], [0.9, 0.687, 1.439], [9.391, 12.276, 3.458], [6.805, 3.942, 10.791], [3.027, 6.389, 13.944], [6.116, 0.282, 4.255], [2.488, 5.694, 10.451], [7.912, 0.283, 10.913]]}}, "structure_relaxed_by_dft": {"cubic_cell_side_angstrom": 14.31, "positions_angstrom": {"Ge": [[4.3, 4.577, 5.709], [13.695, 4.36, 5.887], [13.458, 12.342, 4.339], [12.915, 2.262, 8.75], [12.228, 3.352, 2.706], [13.861, 9.397, 10.452], [8.922, 0.507, 13.038], [3.22, 11.761, 8.262], [1.566, 7.136, 12.216], [5.623, 3.358, 8.952], [11.837, 6.859, 3.766], [2.713, 1.581, 0.204], [2.113, 2.577, 7.657], [13.019, 5.77, 10.655], [8.294, 13.897, 4.88], [4.602, 7.986, 4.382], [6.999, 2.279, 5.36], [1.867, 12.985, 2.402]], "Sb": [[3.564, 11.636, 13.929], [8.238, 7.501, 2.984], [0.528, 8.907, 3.236], [12.26, 1.924, 13.955], [5.774, 8.256, 0.605], [9.08, 2.509, 10.129], [9.581, 8.907, 10.894], [1.689, 0.237, 11.153], [6.284, 2.602, 14.141], [10.835, 6.641, 7.905], [3.509, 4.442, 12.484], [10.32, 11.512, 5.789], [6.169, 11.463, 10.79], [12.031, 12.704, 11.298], [5.554, 11.086, 5.846], [7.849, 6.285, 13.812]], "Se": [[11.36, 0.663, 9.451], [11.778, 3.464, 7.036], [1.089, 4.714, 7.516], [10.54, 9.166, 8.503], [11.229, 1.333, 1.952], [7.001, 1.845, 7.767], [10.667, 4.779, 3.796], [10.681, 5.74, 10.396], [10.182, 8.294, 4.619], [10.67, 13.281, 13.542], [12.945, 7.694, 1.84], [4.131, 12.918, 1.872], [4.889, 5.308, 7.873], [0.628, 11.006, 1.432], [3.468, 10.067, 4.542], [14.175, 13.315, 12.665], [13.633, 6.498, 12.793], [13.814, 11.18, 8.853], [7.549, 7.959, 8.954], [6.141, 11.585, 13.477], [8.802, 11.361, 10.534], [2.906, 12.26, 10.557], [3.336, 2.39, 5.626], [4.884, 10.036, 8.159], [5.856, 9.041, 11.762], [9.29, 1.765, 4.957], [12.11, 13.441, 5.928], [13.772, 3.495, 10.618], [8.294, 6.036, 7.78], [13.895, 7.367, 9.1], [12.119, 9.899, 12.027], [1.62, 9.424, 11.636], [6.604, 8.3, 5.516], [3.532, 2.277, 9.568], [12.918, 4.242, 0.658], [5.556, 7.319, 10.163], [7.657, 4.296, 1.197], [12.819, 12.382, 2.095], [7.58, 0.456, 0.666], [14.211, 2.991, 4.032], [4.314, 2.66, 1.564], [7.32, 9.725, 2.048], [1.376, 13.11, 4.689], [13.521, 6.721, 5.475], [8.455, 12.873, 7.034], [9.81, 7.341, 0.725], [4.16, 13.323, 6.836], [1.408, 3.026, 13.147], [13.315, 10.039, 5.001], [1.274, 10.601, 7.439], [0.414, 0.922, 7.837], [4.885, 6.637, 2.457], [2.923, 9.523, 0.974], [9.805, 2.769, 12.798], [6.251, 4.304, 4.355], [2.961, 6.486, 5.299], [3.758, 0.297, 12.819], [0.886, 0.594, 1.358], [9.285, 12.295, 3.494], [6.847, 3.978, 10.835], [2.915, 6.477, 14.031], [6.095, 0.304, 4.331], [2.498, 5.781, 10.511], [7.868, 0.311, 10.935]]}}, "run_times": ["melt and quench on a learned NEP in LAMMPS, and an anneal on PET-MAD-S 1.6, 6 runs (98 to 102 atoms): 834 to 883 s each on 4 vCPUs (AMD EPYC).", "r²SCAN+rVV10 relaxation in VASP, 6 runs (98 to 102 atoms): 378 to 1,311 s each on 16 vCPUs (AMD EPYC, Intel Xeon).", "r²SCAN response to a field in VASP, 4 runs (98 to 102 atoms): 921 to 1,994 s each on 16 vCPUs (AMD EPYC, Intel Xeon).", "r²SCAN+rVV10 force constants in VASP, 4 runs (98 to 102 atoms): 414 to 654 s each on 16 vCPUs (AMD EPYC, Intel Xeon).", "r²SCAN+rVV10 elastic constants in VASP, 6 runs (98 to 102 atoms): 692 to 1,683 s each on 16 vCPUs (AMD EPYC, Intel Xeon).", "HSE06 levels in VASP, 4 runs (98 to 102 atoms): 95 to 159 s each on 16 vCPUs (AMD EPYC, Intel Xeon).", "r²SCAN optical spectrum in VASP, 4 runs (98 to 102 atoms): 358 to 599 s each on 16 vCPUs (AMD EPYC, Intel Xeon)."]}